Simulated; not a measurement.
{"formula": "Mg5Se4S", "space_group": "Immm", "property": "point defect", "of": {"defect": "interstitial Se"}, "method": {"name": "HSE06 supercell at one k-point, with the atoms held where r²SCAN left them after a search in PBEsol, and corrected for its size", "program": "VASP 6.6.1, with our DFT code for the band gap and the permittivities, and pydefect 0.10.1 for the correction"}, "notes": ["Charges from +2 to −2 were calculated, in a supercell of 60 atoms whose images lie 11.5 Å apart. There, at one mean-value k-point, away from Γ, VASP relaxed 22 defect structures with PBEsol, and then, with r²SCAN, the best at each charge that the defect held. A relaxation stops, often at its first step in the second functional, once it is predicted to gain under 4 meV more in the first or 8 meV in the second, and that gain is counted. One that runs out of steps may have up to 50 meV left. The size correction (after Kumagai and Oba) uses a static permittivity of 16.7 to 18.6 by axis.", "Each charge's spin was chosen at a k-point that splits degenerate levels, and in PBEsol unless another came close there, so a higher one may be the true one. Only its likeliest places were calculated, so a lower one may have been missed. Only the nearest neighbours are listed, so longer bonds may be left out.", "The remaining notes are on the crystal's structure and ground state.", "The gap in r²SCAN is typically 20 to 30% too narrow, by our tests."], "caution": "Some of these results are doubtful; see the notes after them.", "values": {"host_band_gap_eV": 2.69, "stable_charges": [1, 0], "transition_levels": [{"charges": "+1/0", "above_valence_band_eV": 0.17, "below_conduction_band_eV": 2.53}]}, "structure": {"cell": {"a": 3.83, "b": 5.422, "c": 19.167}, "sites": [["Mg", "2a", 0, 0, 0], ["Mg", "4i", 0, 0, 0.2016], ["Mg", "4i", 0, 0, 0.4055], ["Se", "4j", 0.5, 0, 0.0991], ["Se", "4j", 0.5, 0, 0.302], ["S", "2d", 0.5, 0, 0.5]], "relaxed_in": "r²SCAN", "starting_structure": "a calculated one from the Alexandria database"}, "ground_state": {"method": "r²SCAN", "program": "our DFT code", "energy_above_hull_meV_per_atom": 17, "magnetic_order": "none"}, "notes_on_the_results": {"notes": ["VASP then ran HSE06 on three of the defect's structures and on the perfect cell, with the atoms held. Those are the states that were stable in r²SCAN or might become so, and the hybrid hasn't tested any other charge. The valence-band top is the perfect cell's highest level, moved by r²SCAN's step from its k-point to the true top, and the gap of 2.7 eV is HSE06's by our DFT code.", "As the Fermi level rises through the gap, the defect's charge goes from +1 to 0. (+1/0) lies 0.17 eV above the valence-band top and 2.53 eV below the conduction-band bottom. No negative state was found to be stable in the gap.", "Counting from the valence-band top, the study from r²SCAN's energies, in the same gap, has (+2/+1) at 0.02 eV; (+1/0) at 0.34 eV.", "At a charge of 0, it has 1 S at 2.14 Å and 3 Mg at 2.53 Å, and one S atom has moved 1.1 Å away from it. At a charge of +1, with one unpaired electron and 72% of the atoms' spin on three Se and one S, it has 1 S at 2.13 Å and 1 Mg at 2.52 Å, and one S atom has moved 1.1 Å away from it.", "HSE06 often makes so wide a gap too narrow, by a few tenths of an eV or, in the widest, by over 2 eV, so levels may lie further from one edge or both than is given, and one just inside the true gap may be missed."], "on_the_method": {"known_error": "This sort of defect wasn't checked systematically, but donors' levels deeper than 0.1 eV were 0.3 eV from measured ones on average, and anion vacancies' 0.5 eV."}}, "run_times": {"this_property": ["Our DFT code, r²SCAN single point (10 atoms, 48 k-points): 8 s on 4 vCPUs (AMD EPYC).", "Our DFT code, HSE06 single point with band energies (10 atoms, 64 k-points, bands at 1 k-point): 61 s on 16 vCPUs (AMD EPYC).", "Our DFT code, r²SCAN single point with band energies (10 atoms, 144 k-points, bands at 4 k-points): 11 s on 4 vCPUs (AMD EPYC).", "Our DFT code, r²SCAN DFPT Γ-point phonons, permittivity and Born charges with their ground state (10 atoms, 80 k-points, further k-points of its own for the field's response): 34 s on 16 vCPUs (AMD EPYC).", "pydefect, finite-size charge corrections, 20 runs: 2 to 3 s each on 4 vCPUs, summing to 43 s.", "Its runs, timed or not, include those on the perfect crystal, and the semilocal search for the defect's structures."]}}